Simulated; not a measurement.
{"formula": "K4P2Se6·4H2O", "space_group": "Cmce", "property": "band gap", "method": {"name": "HSE06, without phonons or spin–orbit coupling, but for the values that name the coupling", "program": "dft", "known_error": "In our tests on 150 semiconductors to which it gave 1 to 4 eV, HSE06 missed the measured gap by 0.3 eV on average, and was up to about 1 eV too narrow in ionic ones."}, "notes": ["Coordinates of k are in the reciprocal axes of the conventional cell."], "structure": {"cell": {"a": 11.804, "b": 12.677, "c": 11.904}, "sites": [["K", "8e", 0.25, 0.1599, 0.25], ["K", "8f", 0, 0.0345, 0.6399], ["H", "16g", 0.1113, 0.1874, 0.477], ["H", "16g", 0.2059, 0.1059, 0.4966], ["P", "8f", 0, 0.0833, 0.9634], ["O", "16g", 0.1371, 0.1182, 0.452], ["Se", "8f", 0, 0.1892, 0.1089], ["Se", "16g", 0.1542, 0.0953, 0.8617]], "relaxed_in": "r²SCAN", "starting_structure": "a calculated one from the Materials Project"}, "values": {"band_gap_eV": 2.99, "gap_type": "indirect", "valence_top_at": "Γ", "conduction_bottom_at": "zone-boundary point k = (0, 1, 0)", "least_direct_gap_eV": 3.04, "least_direct_gap_at": "zone-boundary point k = (0, 1, 0)", "band_gap_with_spin_orbit_eV": 2.96}, "ground_state": {"method": "r²SCAN", "program": "dft", "energy_above_hull_meV_per_atom": 0, "band_gap_eV": 2.38, "magnetic_order": "none"}, "notes_on_the_results": {"notes": ["The gap with spin–orbit coupling is HSE06's, less the 0.03 eV that the coupling takes from the gap in r²SCAN on this structure."]}, "run_times": {"this_property": ["HSE06 single point with band energies (48 atoms, 8 k-points, bands at 3 k-points): 39 s on 32 vCPUs (AMD EPYC).", "r²SCAN+SOC single point with band energies (48 atoms, 16 k-points, with a search for the band edges over many further k-points): 55 s on 16 vCPUs (AMD EPYC).", "Together these used 35 vCPU-minutes.", "Of these, the runs added for a study of the band edges with spin–orbit coupling (methods run: r²SCAN+SOC) used 15 vCPU-minutes.", "A calculation may also rest on runs that weren't added for it."]}}